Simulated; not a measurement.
{"formula": "Ba8EuB6N12", "space_group": "Pm-3m", "property": "magnetic ground state among collinear orders", "method": {"name": "r²SCAN", "program": "dft", "known_error": "On compounds whose moments are Eu's in our tests, it told rightly whether a magnet has a net moment or is an antiferromagnet in 40 of 65, gave a net moment to 25 of the 51 antiferromagnets, and gave moments to all 6 that have no magnetic order. Its competing phases and elements may have used any of our builds. Put on one zero, their energies agreed within 0.13 meV per atom in nine of ten, but about one magnetic run in fifty ended in another state."}, "notes": ["The moments are spins alone, and a site's is that within a sphere whose radius is about 0.4 of its atom's shortest bond.", "r²SCAN can make the volume of a compound of divalent Eu 5% too small.", "r²SCAN puts europium's filled 4f states too high, so the real gap may be much wider than r²SCAN's."], "caution": "Some of these results are doubtful; see the notes after them.", "values": {"magnetic_order": "ferromagnetic", "kind_of_order_is_decided_in_this_method": false, "net_moment_μB_per_formula_unit": 7.0, "magnetisation_T": 0.16, "site_moments_μB": {"Eu": 6.72}, "list_of_orders": [{"order": "parallel spins", "energy_meV_per_magnetic_atom": 0}, {"order": "spins opposed in 1/3 of the Eu–Eu pairs at 7.96 Å", "energy_meV_per_magnetic_atom": 0.5}, {"order": "spins opposed in 2/3 of the Eu–Eu pairs at 7.96 Å", "energy_meV_per_magnetic_atom": 1.1}, {"order": "spins opposed in all of the Eu–Eu pairs at 7.96 Å", "energy_meV_per_magnetic_atom": 1.7}]}, "structure": {"cell": {"a": 7.956}, "sites": [["Ba", "8g", 0.2619, 0.2619, 0.2619], ["Eu", "1a", 0, 0, 0], ["B", "3c", 0, 0.5, 0.5], ["B", "3d", 0.5, 0, 0], ["N", "6e", 0.3299, 0, 0], ["N", "6f", 0.1683, 0.5, 0.5]], "relaxed_in": "r²SCAN", "starting_structure": "a calculated one from the Materials Project"}, "ground_state": {"method": "r²SCAN", "program": "dft", "energy_above_hull_meV_per_atom": 0}, "notes_on_the_results": {"notes": ["By their coarse meshes of k-points, the list's energies can be several meV off.", "The magnetic order is undecided, since the lowest states are too close to rank with confidence. One of them has opposed spins and no net moment, and the values are for another. The spins lie 8.0 Å or more apart and hardly couple, so they would be paramagnetic at all but the lowest temperatures.", "This is the lowest state found from four collinear starts. The list's distances and energies, per Eu, are from rougher runs with fewer k-points, on the structure relaxed from parallel spins. With the full k-points, and relaxed only where that promised a gain, the best other state lies 0.6 meV per Eu higher."]}}